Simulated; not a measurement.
{"formula": "Fe4NiRh5", "space_group": "P4/mmm", "property": "Bader charges", "method": {"name": "r²SCAN, with Bader's analysis of the density", "program": "our DFT code", "known_error": "In our tests on over 100 crystals, our DFT code's and VASP's mean charges of an element differed by 0.01 e in the median, and by about 0.3 e at most, in perchlorates, where our DFT code's match a calculation with all the electrons."}, "notes": ["Sites are numbered by element in the order of the structure's list, and are given only where an element's atoms differ by 0.05 e or more.", "A Bader charge is not an oxidation state: in a salt it's usually smaller, and in an alloy it also counts how the atoms share the space.", "Our own script averages the atoms' charges, and gives any maximum of the density on a bond between two like atoms of a non-metal or metalloid to those atoms.", "Electrons between the atoms, as in an electride, count as an atom's unless the density has a maximum there.", "The remaining notes are on the crystal's structure and ground state.", "r²SCAN puts the magnetic metals Cr, Fe and Co too low in energy beside many of their compounds, so one that has been made can seem unstable, most of all where that element is among its competing phases.", "r²SCAN can give a metal moments that are too large, or that the real one lacks, and can choose the wrong order."], "caution": "The crystal's structure or ground state is in some doubt; see the notes after the results.", "values": {"mean_charges_e": {"Fe": 0.69, "Ni": 0.19, "Rh": -0.59}, "charges_of_unlike_sites_e": {"Rh1": -0.67, "Rh2": -0.49, "Rh3": -0.65}, "mean_basin_volumes_Å3": {"Fe": 10.2, "Ni": 10.8, "Rh": 16.2}}, "structure": {"cell": {"a": 2.999, "c": 14.734}, "sites": [["Fe", "2g", 0, 0, 0.1926], ["Fe", "2g", 0, 0, 0.3976], ["Ni", "1a", 0, 0, 0], ["Rh", "1d", 0.5, 0.5, 0.5], ["Rh", "2h", 0.5, 0.5, 0.0994], ["Rh", "2h", 0.5, 0.5, 0.2981]], "relaxed_in": "r²SCAN", "starting_structure": "a calculated one from the Alexandria database"}, "ground_state": {"method": "r²SCAN", "program": "our DFT code", "energy_above_hull_meV_per_atom": 11, "magnetic_order": "ferromagnetic"}, "notes_on_the_results": {"notes": ["The remaining notes are on the crystal's structure and ground state.", "The ground state leaves out spin–orbit coupling, which is strong on Rh, and can change or remove the moments, and with them the order and any gap."]}, "run_times": {"this_property": ["Our DFT code, r²SCAN single point with Bader charges (10 atoms, 676 k-points, spin-polarised): 2.0 min on 4 vCPUs (AMD EPYC)."]}}